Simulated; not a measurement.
{"formula": "SrYNi2In4", "space_group": "Amm2", "property": "Bader charges", "method": {"name": "r²SCAN, with Bader's analysis of the density", "program": "our DFT code", "known_error": "In our tests on over 100 crystals, our DFT code's and VASP's mean charges of an element differed by 0.01 e in the median, and by about 0.3 e at most, in perchlorates, where our DFT code's match a calculation with all the electrons."}, "notes": ["Sites are numbered by element in the order of the structure's list, and are given only where an element's atoms differ by 0.05 e or more.", "A Bader charge is not an oxidation state: in a salt it's usually smaller, and in an alloy it also counts how the atoms share the space.", "Our own script averages the atoms' charges, and gives any maximum of the density on a bond between two like atoms of a non-metal or metalloid to those atoms.", "Electrons between the atoms, as in an electride, count as an atom's unless the density has a maximum there."], "structure": {"cell": {"a": 7.54, "b": 4.331, "c": 10.699}, "sites": [["Sr", "2a", 0, 0, 0], ["Y", "2b", 0.5, 0, 0.1219], ["Ni", "2a", 0, 0, 0.2786], ["Ni", "2b", 0.5, 0, 0.8447], ["In", "4c", 0.2026, 0, 0.7124], ["In", "4c", 0.3069, 0, 0.4087]], "relaxed_in": "r²SCAN", "starting_structure": "a calculated one from the Open Quantum Materials Database"}, "values": {"mean_charges_e": {"Sr": 1.3, "Y": 1.62, "Ni": -0.82, "In": -0.32}, "charges_of_unlike_sites_e": {"Ni1": -0.72, "Ni2": -0.92, "In1": -0.35, "In2": -0.29}, "mean_basin_volumes_Å3": {"Sr": 18.5, "Y": 17.8, "Ni": 18.5, "In": 25.3}}, "ground_state": {"method": "r²SCAN", "program": "our DFT code", "energy_above_hull_meV_per_atom": 72, "magnetic_order": "none"}, "run_times": {"this_property": ["Our DFT code, r²SCAN single point with Bader charges (8 atoms, 540 k-points): 1.7 min on 4 vCPUs (Intel Xeon)."]}}